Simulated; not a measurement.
{"formula": "K2UHfN4", "space_group": "P2/m", "property": "spin–orbit splittings at the band edges", "method": {"name": "r²SCAN with spin–orbit coupling", "program": "dft", "known_error": "In our tests on 11 semiconductors with no atom heavier than tellurium, r²SCAN's split-off energies were typically 5% under the measured ones (in Carrier and Wei, arXiv:cond-mat/0403409), while its gaps are usually too narrow, and its spin splittings have had only one test against measurement (Sakano et al., arXiv:1205.3005)."}, "notes": ["The bands, and so the gap, were made self-consistent with spin–orbit coupling, with no atom moved.", "The crystal has an inversion, which with time reversal keeps every level twofold, so no band's spins are split.", "Coordinates of k are in the reciprocal axes of the conventional cell.", "The remaining notes are on the crystal's structure and ground state.", "In our tests against measurement, r²SCAN bound U₂N₃ too strongly, by 0.12 to 0.15 eV per atom, though it had UN's formation energy right.", "The gap in r²SCAN is typically 20 to 30% too narrow, by our tests.", "With spin–orbit coupling a gap in r²SCAN is usually too narrow, so it needn't be nearer the real one than the gap without."], "structure": {"cell": {"a": 5.757, "b": 3.447, "c": 6.657, "beta": 106.7}, "sites": [["K", "1a", 0, 0, 0], ["K", "1e", 0.5, 0.5, 0], ["U", "1f", 0, 0.5, 0.5], ["Hf", "1g", 0.5, 0, 0.5], ["N", "2m", 0.2195, 0, 0.6654], ["N", "2n", 0.2695, 0.5, 0.3358]], "relaxed_in": "r²SCAN", "starting_structure": "a calculated one from the Alexandria database"}, "values": {"r²SCAN_gap_without_the_coupling_eV": 1.14, "r²SCAN_gap_with_the_coupling_eV": 0.88, "valence_top_at": "zone-boundary point k = (0.5, 0.5, −0.5)", "conduction_bottom_at": "zone-boundary point k = (0.5, 0, −0.5)", "valence_spin_splitting_meV": 0, "valence_spin_splitting_coefficient_α_eV_Å": 0, "conduction_spin_splitting_meV": 0, "conduction_spin_splitting_coefficient_α_eV_Å": 0}, "ground_state": {"method": "r²SCAN", "program": "dft", "energy_above_hull_meV_per_atom": 0, "magnetic_order": "none"}, "notes_on_the_results": {"notes": ["Without the coupling, neither edge is a threefold level that lies clear of the other bands, so no split-off energy is given."]}, "run_times": {"this_property": ["r²SCAN+SOC single point with band energies (8 atoms, 72 k-points, with a search for the band edges over many further k-points): 10 s on 16 vCPUs (Intel Xeon)."]}}